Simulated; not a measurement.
{"formula": "KPaNb2O8", "space_group": "P-3m1", "property": "electric field gradients and quadrupole couplings", "method": {"name": "r²SCAN", "program": "dft", "known_error": "In our tests on 74 crystals, 83 quadrupole couplings of various elements lay typically 10% from the measured ones, and within 25% four times in five, though small ones can be far off."}, "notes": ["The gradients are for atoms at rest. Vzz is the tensor's principal value of largest size. A coupling is the size of eQVzz/h, for the isotope's tabulated quadrupole moment Q (Stone, IAEA, INDC(NDS)-0833, 2021). A site's number counts its element's sites in the structure's order. The gradients are calculated with harder PAW data than usual, which can change the gradients at elements other than Pa by about a tenth.", "Spin–orbit coupling is left out, which can move the gradients at and beside Pa. In our tests it moved some heavy elements' by next to nothing, and Bi's in Bi₂Se₃ by over half.", "The remaining notes are on the crystal's structure and ground state.", "Few compounds of Pa have been made, so a missing competing phase is likelier than usual.", "Where empty 5f levels set the gap, that in r²SCAN can be far narrower than a hybrid functional's, and we haven't tested it against measurement.", "With spin–orbit coupling a gap in r²SCAN is usually too narrow, so it needn't be nearer the real one than the gap without."], "structure": {"cell": {"a": 6.047, "c": 7.315}, "sites": [["K", "1a", 0, 0, 0], ["Pa", "1b", 0, 0, 0.5], ["Nb", "2d", "1/3", "2/3", 0.2327], ["O", "2d", "1/3", "2/3", -0.006], ["O", "6i", 0.163, 0.837, 0.3179]], "relaxed_in": "r²SCAN", "starting_structure": "a calculated one from the Alexandria database"}, "values": {"sites": {"K": {"Vzz_1e21_V_per_m2": -1.84, "asymmetry": 0.0, "isotope": "39K", "quadrupole_coupling_size_MHz": 2.69, "highest_NQR_line_MHz": 1.34}, "Pa": {"Vzz_1e21_V_per_m2": -30.0, "asymmetry": 0.0, "Vzz_axis": "along c"}, "Nb": {"Vzz_1e21_V_per_m2": -1.27, "asymmetry": 0.0, "isotope": "93Nb", "quadrupole_coupling_size_MHz": 9.85, "highest_NQR_line_MHz": 1.64}, "O1": {"Vzz_1e21_V_per_m2": -1.84, "asymmetry": 0.0, "isotope": "17O", "quadrupole_coupling_size_MHz": 1.14, "highest_NQR_line_MHz": 0.341}, "O2": {"Vzz_1e21_V_per_m2": 2.0, "asymmetry": 0.6, "isotope": "17O", "quadrupole_coupling_size_MHz": 1.24, "highest_NQR_line_MHz": 0.35}}}, "ground_state": {"method": "r²SCAN", "program": "dft", "energy_above_hull_meV_per_atom": 122, "magnetic_order": "none"}, "run_times": {"this_property": ["r²SCAN single point with electric field gradients (12 atoms, 180 k-points, 800 eV cutoff): 39 s on 4 vCPUs (Intel Xeon)."]}}